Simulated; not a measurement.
{"formula": "RbBCl4", "space_group": "P-42_1c", "property": "band gap", "method": {"name": "HSE06, without phonons or spin–orbit coupling, but for the values that name the coupling", "program": "dft"}, "caution": "The crystal's structure or ground state is in some doubt; see the notes after the results.", "structure": {"cell": {"a": 6.325, "c": 8.176}, "sites": [["Rb", "2a", 0, 0, 0], ["B", "2b", 0, 0, 0.5], ["Cl", "8e", 0.0609, 0.2327, 0.3693]], "relaxed_in": "r²SCAN+rVV10", "starting_structure": "a calculated one, made by putting other elements into a structure from the Materials Project or the Crystallography Open Database and relaxing it with the learned potential PET-OMat"}, "values": {"band_gap_eV": 7.06, "gap_type": "direct", "valence_top_at": "Γ", "conduction_bottom_at": "Γ", "least_direct_gap_eV": 7.06, "band_gap_with_spin_orbit_eV": 7.05}, "ground_state": {"method": "r²SCAN+rVV10", "program": "dft", "energy_above_hull_meV_per_atom": 15, "band_gap_eV": 5.97, "magnetic_order": "none"}, "notes_on_the_results": {"notes": ["The gap with spin–orbit coupling is HSE06's, less the 0.01 eV that the coupling takes from the gap in r²SCAN on this structure.", "The remaining notes are on the crystal's structure and ground state.", "The crystal lies 15 meV per atom above another structure of this formula, one from OQMD in space group Pnma."], "on_the_method": {"known_error": "In our tests on 19 halides to which it gave over 6 eV, HSE06 was 2 eV narrower than the measured gap on average."}}, "run_times": {"this_property": ["HSE06 single point with band energies (12 atoms, 3×3×3 k-mesh, bands at 6 k-points): 24 s on 16 vCPUs (Intel Xeon).", "r²SCAN single point, 2 runs (12 atoms): 7 s (36 k-points) and 13 s (108 k-points) on 4 vCPUs (Intel Xeon).", "r²SCAN single point with band energies, 3 runs (12 atoms, 36 k-points): from 10 s (bands at 13 k-points) to 18 s (bands at 42 k-points) on 4 vCPUs (Intel Xeon), summing to 44 s.", "r²SCAN+SOC single point with band energies (12 atoms, 36 k-points, with a search for the band edges over many further k-points): 34 s on 16 vCPUs (Intel Xeon).", "Together these used 20 vCPU-minutes.", "Of these, the runs added for a study of the band edges with spin–orbit coupling (methods run: r²SCAN, r²SCAN+SOC) used 13 vCPU-minutes.", "A calculation may also rest on runs that weren't added for it."]}}